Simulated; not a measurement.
{"fragment": "CH3", "formula": "CH3", "covered_by": "CH2CHCH2*, 3 in the cell, or 2.9 a nm²", "face": "δ-Ni₂Si(100)", "about": "Part of a network of reactions for the thermal atomic layer deposition of Ni2Si on itself. The slab was cut from the crystal at rev-vdW-DF2's lattice (a = 5.016, b = 3.715, c = 7.040 Å), and is 6.9 Å thick, with its lowest 44% of atoms held and Ni outermost. In rev-vdW-DF2 it had the lowest surface energy, by only 1 to 3%, of 57 endings of 9 low-index faces that aren't polar, each in its smallest cell, at chemical potentials midway between those of the film's equilibria with its two neighbouring solids. In rev-vdW-DF2's tests of this slab with Cl, CO and an adatom, a finer k-mesh than the energies' moved an energy of adsorption by up to 0.007 eV (0.5%), a wider cell (where the site was the same) by 0.009 eV (0.7%), and more held layers by 0.07 eV (5.0%), where the percentages are of those energies' mean size. The film is taken to be this form of the crystal, though it may grow in another, or be amorphous.", "method": "Plane-wave PAW DFT in our DFT code. rev-vdW-DF2 made the structures and vibrations, from starts that learned potentials proposed, and r²SCAN+rVV10, optB88-vdW and RPBE are single points on those structures. optB88-vdW is close kin to rev-vdW-DF2, so their agreement shows little. RPBE has no dispersion, so it binds large fragments too weakly, to the slab and to each other. A star marks what is adsorbed. Energies are electronic, with no zero-point energy unless they say so. PET-MAD ran with D3 dispersion. The slab is Ni48Si24, with its lowest 32 atoms held, in a cell of 1.05 nm² by 22.5 Å, with a dipole correction. Its k-mesh is 2×2 shifted for structures and 3×3 for energies, which are extrapolated from a Gaussian smearing of 0.2 eV. Each energy had a search for lower electronic states. rev-vdW-DF2's also tested for a magnet, and the other methods have spin only where it found one. In a bond or a structure the slab's atoms are marked (s) and the layer's (l), and z is from the slab's highest atom under the layer alone. Atoms count as bonded within 1.22 times the sum of their covalent radii plus 0.1 Å, and hollows of different stacking aren't told apart. Wavenumbers are with the slab held still, so by the reduced mass the stretch of a bond to one of its atoms is too low, by up to about half where that atom is much the lighter. The layer is held still too, so the stretch of a heavy atom's bond to one of its light atoms can be several times too low. The layer's copies are spectators, and whatever the equation names is added to them. Every structure has that same count, which stay whole on the slab but are arranged anew, and its energy is taken against the layer alone, as its own search arranged it, which needn't be the lowest way. What is added can squeeze the spectators into the rest of a small cell, which can cost more than on a wide face at this coverage. Only a metal atom that is added, bare or in a complex, may bond to spectators, and not if one of its ligands is their like. Any other bond to one counts as another species, and so as another step. Whether such a layer would form, or last at a process's temperature, isn't tested here.", "the_layer_alone_in_rev-vdW-DF2": {"copies_by_their_bonds": {"C to 1 Ni (×3)": 3}}, "known_errors": ["Against 9 binding energies of H, O and small molecules on Ru, Rh and Ir, derived from measurements, the mean absolute error was 0.33 eV (29% of the mean size) in rev-vdW-DF2, 0.49 (43%) in r²SCAN+rVV10, 0.33 (29%) in optB88-vdW and 0.29 (25%) in RPBE. In rev-vdW-DF2, all of them were too strong. RPBE's error is mostly that of NH₃ and two alkanes, which it binds too weakly or not at all. In rev-vdW-DF2, 7 differences between them of over 0.2 eV (0.61 on average) were 25% off, and 100% had the right sign. So rev-vdW-DF2 missed our pass mark (0.2 eV and 25%, with differences under 50% off and 85% right in sign). Trends between faces are barely tested. No measured case had a halogen, a precursor or a large ligand, or was on Mo or a compound.", "That check is of clean faces. Among spectators only two values were checked, water's binding among O on Ru and CO's barrier to burning among O on Rh (with 0.44 of a layer, against the measured 0.5), and the mean absolute error was 0.18 eV (20% of the mean size) in rev-vdW-DF2, 0.33 (37%) in r²SCAN+rVV10, 0.18 (21%) in optB88-vdW and 0.27 (30%) in RPBE. These are too few for a pass.", "A lower arrangement may exist. A fragment that is no step's reactant has seldom had such a start.", "Of 161 random states and tops on covered faces, a search twice as long from another seed found one lower by over 0.1 eV for 29 (18%), by 1.12 eV at most, and only a higher one for 25. It found one for 1 of the 2 that had none.", "In 14 random cases with no spin in the narrower cells, VASP's r²SCAN+rVV10 gave the saddles' heights over their two ends within 0.008 eV of this program's on average (1.0% of their mean size), and 0.04 eV at worst."], "search": "The learned potential PET-MAD relaxed 64 starts, and then 32 changes to the lowest. Some were set aside, as a spectator broke up (7 starts); it bonded to a spectator (5 starts). Another learned potential relaxed the lowest again. DFT relaxed 5 of the proposed structures.", "reaction": "CH3(g) → CH3*", "its_energy_eV": {"covered": {"rev-vdW-DF2": -2.02, "r²SCAN+rVV10": -2.0, "optB88-vdW": -1.97, "RPBE": -1.33, "range": "0.69 eV, 38% of their mean size (0.05 eV without RPBE)", "signs": "agree"}, "clean": {"rev-vdW-DF2": -2.18, "r²SCAN+rVV10": -2.15, "optB88-vdW": -2.11, "RPBE": -1.64}}, "rise_from_the_clean_face_eV": {"rev-vdW-DF2": 0.16, "r²SCAN+rVV10": 0.15, "optB88-vdW": 0.14, "RPBE": 0.31, "range": "0.17 eV, 89% of their mean size (0.02 eV without RPBE)", "signs": "agree"}, "in_rev-vdW-DF2": {"bonded": "C to 1 Ni and 1 Si", "bonded_on_the_clean_face": "C to 1 Ni and 1 Si; H to 1 Ni", "bonds_to_the_slab_Å": {"C1–Si(s)": [1.95], "C1–Ni(s)": [2.25]}, "own_bonds_Å": {"C1–H2": 1.13, "C1–H3": 1.1, "C1–H4": 1.1}, "bader_charge_e": -0.61, "bader_charges_e": {"C1": -0.68, "H2": 0.01, "H3": 0.04, "H4": 0.03}, "work_function_eV": {"the_layer_alone": 4.24, "with_it": 4.16}, "wavenumbers_cm-1": "143 266 345 454 703 719 1244 1314 1403 2643 2952 3028", "to_the_nearest_spectators_Å": ["H4–H(l) 2.21", "H2–H(l) 2.23", "H4–H(l) 2.23"], "structure_Å": "C1 0.00 0.00 1.03; H2 -0.79 -0.81 1.04; H3 -0.46 0.85 1.56; H4 0.84 -0.41 1.61; Si(s) 0.78 0.75 -0.59; Ni(s) -0.86 -0.97 -0.80; H(l) 2.16 1.18 2.36; H(l) -2.57 -1.59 2.14; H(l) 0.80 -2.64 1.74"}, "run_times": ["a search for a fragment's layers with the learned potential PET-MAD (152 atoms): 7,235 s on 16 vCPUs (AMD EPYC).", "anneals by molecular dynamics, and relaxations with a learned potential, and not DFT (96 atoms): 108 s on one shared H100.", "relaxations with a learned potential, and not DFT, 2 runs (96 to 100 atoms): 1 to 2 s each on one shared H100.", "rev-vdW-DF2 relaxation of a slab in our DFT code, 9 runs (96 to 100 atoms): 67 to 289 s each on 16 vCPUs (AMD EPYC, Intel Xeon).", "rev-vdW-DF2 single point on a slab in our DFT code, with a search for lower electronic states, 4 runs (96 to 100 atoms): 37 to 490 s each on 16 vCPUs (AMD EPYC, Intel Xeon).", "a search for a fragment's poses with the learned potential PET-MAD (76 atoms): 157 s on 16 vCPUs (AMD EPYC).", "a search for a fragment's poses among spectators with the learned potential PET-MAD (100 atoms): 402 s on 16 vCPUs (AMD EPYC).", "r²SCAN+rVV10 single point on a slab in our DFT code, with a search for lower electronic states, 2 runs (96 to 100 atoms): 152 to 184 s each on 16 vCPUs (AMD EPYC, Intel Xeon).", "optB88-vdW single point on a slab in our DFT code, with a search for lower electronic states, 2 runs (96 to 100 atoms): 61 to 81 s each on 16 vCPUs (AMD EPYC, Intel Xeon).", "RPBE single point on a slab in our DFT code, with a search for lower electronic states, 2 runs (96 to 100 atoms): 34 to 49 s each on 16 vCPUs (AMD EPYC).", "rev-vdW-DF2 force constants of an adsorbate by finite differences in our DFT code (100 atoms): 421 s on 16 vCPUs (AMD EPYC)."]}